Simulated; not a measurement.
{"formula": "Sc2SiO5", "space_group": "I4_1/amd", "property": "quasiparticle band gap", "method": {"name": "G₀W₀ from r²SCAN, without phonons or spin–orbit coupling", "program": "dft", "known_error": "In our tests on 25 oxides such as SnO₂, CaO and LaAlO₃, G₀W₀ from r²SCAN missed 12 measured band gaps by 0.4 eV on average, either way, and lay 0.3 above 13 edges of absorption."}, "notes": ["Excitons absorb light below this gap: by some tens of meV in a covalent semiconductor, by up to several tenths of an eV in an oxide, and by 1 to 4 eV where molecular ions or separate groups, such as NO₂⁻ or VO₄³⁻, hold them.", "The DFT code gives the quasiparticle levels, and our own scripts extrapolate them in plane waves and k-points and interpolate them onto a denser mesh of k-points.", "Coordinates of k are in the reciprocal axes of the conventional cell."], "caution": "Some of these results are doubtful; see the notes after them.", "structure": {"origin_choice": 2, "cell": {"a": 5.586, "c": 12.716}, "sites": [["Sc", "8c", 0, 0, 0], ["Si", "4b", 0, 0.25, 0.375], ["O", "4a", 0, 0.75, 0.125], ["O", "16h", 0, 0.0025, 0.3062]], "relaxed_in": "r²SCAN", "starting_structure": "a calculated one from the Alexandria database"}, "values": {"band_gap_eV": 5.79, "gap_type": "indirect", "valence_top_at": "zone-boundary point k = (0, 0, 1)", "conduction_bottom_at": "Γ", "least_direct_gap_eV": 5.88, "least_direct_gap_at": "Γ", "numerical_error_eV": 0.08, "quasiparticle_weight_at_valence_top": 0.78, "quasiparticle_weight_at_conduction_bottom": 0.81, "gap_between_the_same_states_in_r²SCAN_eV": 3.23, "gap_between_the_same_states_with_bare_exchange_eV": 15.2}, "ground_state": {"method": "r²SCAN", "program": "dft", "energy_above_hull_meV_per_atom": 65, "band_gap_eV": 3.23, "magnetic_order": "none"}, "notes_on_the_results": {"notes": ["Those differ slightly, which adds to the error of any difference between the runs, and can by itself fail a check.", "On 32 k-points, with the screening and the empty bands cut off at 100 eV, G₀W₀'s gap is an unconverged 5.45 eV. Extrapolating the mesh, from 16 and 32 points, changes that by 0.00 eV. Extrapolating the basis, by runs with harder PAW files and cutoffs of up to 260 eV on a coarser mesh, and by a remainder that is fitted to higher cutoffs in small cells, changes it by +0.34 eV. The numerical error is about ±0.08 eV, mostly from the basis.", "The remaining notes are on the crystal's structure and ground state.", "Another structure of this formula, one from the Materials Project in space group C2/c, lies 49 meV per atom below the crystal."]}, "run_times": {"this_property": ["G₀W₀@r²SCAN quasiparticle energies with their ground state, 3 runs (16 atoms, 506 bands, 100 eV screening cutoff): from 15 s (4 k-points) to 47 s (32 k-points) on 4 vCPUs (AMD EPYC), summing to 87 s.", "G₀W₀@r²SCAN quasiparticle energies with their ground state, 2 runs (16 atoms, 4 k-points): 1.8 min (541 bands, 105 eV screening cutoff) and 6.1 min (1,011 bands, 165 eV screening cutoff) on 4 vCPUs (AMD EPYC).", "G₀W₀@r²SCAN quasiparticle energies with their ground state (16 atoms, 4 k-points, 1,944 bands, 260 eV screening cutoff): 5.3 min on 16 vCPUs (AMD EPYC).", "Together these used 2.0 vCPU-hours."]}}